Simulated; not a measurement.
{"film": "amorphous InGaZnO₄", "defect": "one added H", "method": "Plane-wave PAW DFT in VASP 6.6.1, with the potentials In_d, Ga_d_GW, Zn, O and H, at 450 eV, in a periodic amorphous cell of about 72 metal atoms, made self-consistent at the one k-point (¼, ¼, ¼). Each run begins with a rough one in PBEsol, which in a charged cell gives a BRMIX warning, as it starts from neutral atoms. Every run is a single point at a structure that r²SCAN relaxed in our DFT code, in a cell that a learned potential had quenched. A defect's structure is a minimum from a search about one site. It needn't be the lowest there, nor its charge the stable one. The cell has one defect for about 100 O, and a uniform background cancels any charge. Its O are matched to the perfect film's by the least movement, which also names any vacant site, and a distance from the defect is from the nearest of that site and its H. r²SCAN and LAK are meta-GGAs, and HSE06 is a screened hybrid. A quadrupole coupling, as NMR sees it, is C_Q = eQV_zz/h, where V_zz is the largest principal value in size of the electric field gradient at the nucleus, with the atoms at rest and no spin. η is that tensor's asymmetry, from 0 to 1, and near 1 the sign of C_Q means little. Q is 2.85783 for ²H, −25.58 for ¹⁷O, 772 for ¹¹⁵In, 107 for ⁷¹Ga and 122 for ⁶⁷Zn, in mb (Pyykkö, Mol. Phys. 116, 1328, 2018), the last good to 8%. The cores are frozen, so their polarisation is left out. The atoms described are any H, any hydroxyl's O, the nearest metal to any H on metal and, where electrons are trapped, the nearby metal or pair of metals whose spheres gain most s electrons in r²SCAN. Beside an H, those must also match the metals that hold the electrons in our DFT code. If that leaves no O or no metal, the most changed one is added, which is that within 4 Å whose 1s level the defect moves most, up or down. In, Ga and Zn count as bonded to O within 2.65, 2.35 and 2.5 Å, and to H within 2.45, 2.2 and 2.25, and H to O within 1.3.", "film's_making": "The film is modelled by 8 cubic, periodic and stoichiometric cells of 168 atoms, with no surface and no hydrogen of their own. A learned potential cooled each from a melt, at 10 K/ps from 1,900 to 700 K, at no pressure. r²SCAN relaxed the cells to zero pressure, though a cube keeps a shear stress of about 1 GPa, and aged them: it put a vacancy (neutral, and +2) or a proton at each O, or a hydride beside each metal atom, relaxed, undid that and relaxed again, and kept any form that was over 0.04 eV lower with no O–O or metal–metal bond. A wider search can still find lower ones. A sputtered or ALD film isn't made so, and its structure may differ.", "known_errors": "Against PySCF's r²SCAN with all electrons in 11 small molecules, the gradients at In, Ga and Zn were on average 10 to 12% too small with the usual potentials, and 2 to 4% with semicore ones, which free the next s and p shells. With either they were about 4% too small at O, and 3% too large at H. In four cells of amorphous InGaZnO₄, semicore potentials raised In's by 10%, Ga's by 9% and Zn's by 4%. No value here is corrected for that. In five defects' cells with the usual potentials, a cutoff of 600 eV or four k-points moved an element's in r²SCAN by under 1% on average. No larger cell was tried, and no second code has repeated a film.", "lab_check": "Against seven measured couplings of Zn, Ga and O in crystalline oxides and hydroxides, r²SCAN's median miss was 20%, which misses our bar of 15%, LAK's 20% and HSE06's 18%. r²SCAN's were 20 to 26% too small at three Ga, 43% at the one Zn, and up to 17% too large at three O. With semicore potentials, which we tried afterwards, its median miss was 18%. We found none at In or H, or in a film.", "series": "Quadrupole couplings: added H atoms in amorphous InGaZnO₄", "cell": {"name": "cell 2, site 164", "atoms_with_no_defect": "In24 Ga24 Zn24 O96", "side_Å": 12.93, "film's_density_g/cm³": 5.84}, "charge": "−1", "hydrogen_is": "H on metal", "atoms_within_4_Å_of_the_defect_or_described_below,_by_their_numbers_in_this_cell,_xyz_in_Å": "H 168: 0.00 0.00 0.00; In 0: 0.08 1.82 -0.30; In 8: -0.48 -0.93 1.58; O 119: -1.82 1.26 -1.35; O 80: 2.50 0.71 0.02; O 90: 0.74 0.60 2.51; O 74: -1.73 -2.14 0.40; O 87: 1.48 -0.35 -2.71; O 164: 1.32 -2.69 -0.82; Ga 45: 2.48 0.48 1.82; O 152: -1.31 2.70 1.10; Ga 29: 0.69 -2.00 -2.41; O 72: -2.11 0.18 2.52; O 127: 0.66 -2.57 2.13; O 154: -1.11 -1.69 -2.76; Zn 67: 3.07 -0.21 -1.55; O 134: 1.55 3.12 0.65; O 81: 0.22 2.71 -2.35; Zn 68: -3.42 -1.16 0.31; Zn 69: -2.40 -0.09 -2.74; In 14: -0.88 1.91 3.23", "about_this_form": ["This form came from a search for H on metal, which usually isn't the lowest at this charge: in r²SCAN a hydroxyl beside a metal–metal bond is often lower.", "The film doesn't go back once this defect is undone, so its changes include a lasting rearrangement."], "nuclei": [{"nucleus": "²H of atom 168", "is": "an H on metal", "neighbours_(and_how_many_O_each_metal_has)": "In at 1.85 Å (4 O), In at 1.90 Å (4 O); nearest O at 2.59 and 2.60 Å", "C_Q_MHz": {"r²SCAN": 0.062, "LAK": 0.064, "HSE06": 0.064}, "η": {"r²SCAN": 0.33, "LAK": 0.32, "HSE06": 0.33}}, {"nucleus": "¹⁷O of atom 80", "is": "the most changed O within 4 Å", "neighbours_(and_how_many_O_each_metal_has)": "Ga at 1.82 Å (4 O), Zn at 1.90 Å (4 O), Zn at 2.05 Å (4 O)", "from_the_defect_Å": 2.6, "in_the_perfect_film": "Ga at 1.84 Å (4 O), Zn at 1.93 Å (4 O), Zn at 2.13 Å (4 O), In at 2.33 Å (6 O)", "moved_from_there_Å": 0.15, "in_the_perfect_film_in_r²SCAN": {"C_Q_MHz": -2.81, "η": 0.83}, "C_Q_MHz": {"r²SCAN": -3.97, "LAK": -3.74, "HSE06": -4.12}, "η": {"r²SCAN": 0.75, "LAK": 0.77, "HSE06": 0.72}}, {"nucleus": "¹¹⁵In of atom 0", "is": "the nearest metal to an H on metal", "neighbours": "O at 2.16, 2.18, 2.23 and 2.24 Å; H at 1.85 Å; nearest metal Ga at 3.16 Å", "from_the_defect_Å": 1.85, "in_the_perfect_film": "O at 2.06, 2.11, 2.14, 2.27, 2.33 and 2.54 Å; nearest metal Zn at 3.08 Å", "moved_from_there_Å": 0.31, "in_the_perfect_film_in_r²SCAN": {"C_Q_MHz": -295, "η": 0.78}, "C_Q_MHz": {"r²SCAN": -158, "LAK": -158, "HSE06": -163}, "η": {"r²SCAN": 0.23, "LAK": 0.26, "HSE06": 0.26}}], "other_atoms_within_4_Å": {"columns": "the atom (and its neighbours), its distance from the defect in Å, C_Q in MHz in the perfect film in r²SCAN, the same here in r²SCAN, LAK and HSE06, and η here in r²SCAN", "rows": ["In 8 (4 O and 1 H, was 5 O) 1.90 265 201 197 217 0.30", "O 119 (In2GaZn, was In2Zn) 2.59 5.15 1.96 1.82 2.01 0.51", "O 90 (In2Ga, was In3Ga) 2.68 3.67 5.14 4.79 5.35 0.57", "O 74 (In2Zn, was In3Zn) 2.78 4.89 5.35 4.94 5.61 0.21", "O 87 (InGaZn) 3.10 5.36 5.18 4.79 5.43 0.90", "O 164 (InGaZn) 3.11 4.76 5.06 4.75 5.23 0.48", "Ga 45 (4 O) 3.11 -15.2 -13.4 -13.5 -14.0 0.41", "O 152 (In2GaZn, was In2Ga) 3.20 5.28 4.95 4.72 5.15 0.77", "Ga 29 (4 O) 3.21 11.2 13.1 13.0 13.5 0.36", "O 72 (In2GaZn) 3.29 2.21 1.99 1.92 2.09 0.70", "O 127 (In3) 3.41 6.21 6.23 5.71 6.55 0.41", "O 154 (In2GaZn) 3.42 -2.27 -3.16 -3.01 -3.23 0.15", "Zn 67 (4 O) 3.44 -23.8 25.5 25.8 -26.4 0.97", "O 134 (In3Zn) 3.55 -1.76 -2.11 -1.99 -2.28 0.05", "O 81 (In2GaZn) 3.59 2.31 -1.35 -1.34 -1.38 0.96", "Zn 68 (4 O) 3.62 43.2 20.3 20.7 20.7 0.74", "Zn 69 (6 O, was 4 O) 3.64 22.0 -12.0 -12.4 -12.3 0.59", "In 14 (6 O) 3.86 196 164 162 169 0.83"]}, "run_times": ["r²SCAN ground state, with core levels and field gradients, in VASP, 2 runs (168 to 169 atoms): 585 to 1,333 s each on 16 vCPUs (AMD EPYC, Intel Xeon).", "LAK ground state, with core levels and field gradients, in VASP (169 atoms): 1,356 s on 16 vCPUs (AMD EPYC).", "HSE06 ground state, with core levels and field gradients, in VASP (169 atoms): 3,005 s on 16 vCPUs (AMD EPYC)."]}